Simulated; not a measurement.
{"formula": "AgZnF6", "space_group": "R-3", "property": "Bader charges", "method": {"name": "r²SCAN, with Bader's analysis of the density", "program": "our DFT code", "known_error": "In our tests on over 100 crystals, our DFT code's and VASP's mean charges of an element differed by 0.01 e in the median, and by about 0.3 e at most, in perchlorates, where our DFT code's match a calculation with all the electrons."}, "notes": ["A Bader charge is not an oxidation state: in a salt it's usually smaller, and in an alloy it also counts how the atoms share the space.", "Our own script averages the atoms' charges, and gives any maximum of the density on a bond between two like atoms of a non-metal or metalloid to those atoms.", "The remaining notes are on the crystal's structure and ground state.", "r²SCAN can choose the wrong magnetic order, or give one to a crystal that really has none."], "caution": "The crystal's structure or ground state is in some doubt; see the notes after the results.", "values": {"mean_charges_e": {"Ag": 1.8, "Zn": 1.63, "F": -0.57}, "mean_basin_volumes_Å3": {"Ag": 11.2, "Zn": 8.1, "F": 13.8}}, "structure": {"cell": {"a": 5.055, "c": 13.852}, "sites": [["Ag", "3a", 0, 0, 0], ["Zn", "3b", 0, 0, 0.5], ["F", "18f", 0, 0.3606, 0.2494]], "relaxed_in": "r²SCAN", "starting_structure": "a calculated one from the Alexandria database"}, "ground_state": {"method": "r²SCAN", "program": "our DFT code", "energy_above_hull_meV_per_atom": 2, "magnetic_order": "antiferromagnetic"}, "notes_on_the_results": {"notes": ["The remaining notes are on the crystal's structure and ground state.", "In its magnetic order, a distortion strains the crystal by up to 2.1% and shifts atoms by up to 0.07 Å, which is averaged out in the structure that is given.", "Without a U, the gap in r²SCAN of a compound with moments on an open d shell can be several times too narrow."]}, "run_times": {"this_property": ["Our DFT code, r²SCAN single point with Bader charges (16 atoms, 512 k-points, spin-polarised): 84 s on 16 vCPUs (AMD EPYC)."]}}